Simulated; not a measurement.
{"material": "β-Al₀.₇₅In₀.₂₅GaO₃/β-Al₀.₇₅Ga₁.₂₅O₃ on β-Ga₂O₃(010)", "family": "junctions of β-Ga₂O₃'s alloys", "design": {"substrate": "beta-Ga2O3", "face": "010", "first": "beta-Al0.75In0.25GaO3", "second": "beta-Al0.75Ga1.25O3"}, "junction": "β-Al₀.₇₅In₀.₂₅GaO₃/β-Al₀.₇₅Ga₁.₂₅O₃ on β-Ga₂O₃(010)", "structure": "β-gallia", "substrate": "β-Ga₂O₃", "face": "(010)", "method": {"program": "dft", "version": "0.2.0 for most permittivities and relaxations of superlattices", "settings": "PAW at 520 eV. Each layer is relaxed in r²SCAN as a strained bulk crystal. Its band edges are those of a dielectric-dependent hybrid, which is PBE0 with its share of exact exchange set once to the inverse of the layer's electronic permittivity in r²SCAN. r²SCAN adds the shifts from a finer k-mesh and from spin–orbit coupling. The potentials at the atoms of an r²SCAN superlattice line up the two layers, whose middles are held while the interfaces relax, and the barriers are the mean of its two interfaces'."}, "check_against_measurements": {"summary": "The barrier for electrons was compared with 10 measured junctions of β-(Al,Ga)₂O₃ on β-Ga₂O₃ (Bhuiyan et al., 2020, 2021 and 2023; Wakabayashi et al., 2018), each a valence offset from photoemission plus measured gaps, with up to 52% Al, which was rounded to eighths. Its mean error was 0.07 eV in a value and 0.12 eV in a change between two junctions, but nine of the ten come from one laboratory and are uncertain by 0.15 to 0.2 eV, and four are on (100), which isn't offered here since its calculated value depends by up to 0.2 eV on where the alloy's cell is cut. The barrier for holes, on which the type of alignment rests, failed its check, and the face's effect, alloys with In or more Al, other substrates and the gaps are unchecked.", "properties": {"barrier for electrons": {"bar": "met", "least_change_taken_as_resolved": "0.2 eV"}}, "failed": {"barrier for holes": "an error in a change of 0.133 eV, against a bar of 0.06 and 0.125 for predicting no change"}}, "warnings": "An alloy is one small ordered cell, the interfaces are undoped, and the atoms don't vibrate. Whether a layer could be grown, or would relax its strain, separate or take another structure, is untested.", "definitions": "The barrier for electrons is the second layer's conduction edge less the first's, and that for holes is the first's valence edge less the second's. Of the four methods, the last is the result, and the only one that the check against measurements speaks of. The substrate only sets the lattice in the plane. Strain is positive under tension, against a lattice that in an alloy is interpolated linearly between calculated ones.", "barriers_from_the_first_layer_into_the_second_eV": {"r²SCAN": {"electrons": 0.21, "holes": -0.046}, "HSE06": {"electrons": 0.229, "holes": -0.023}, "dielectric-dependent hybrid": {"electrons": 0.241, "holes": -0.0}, "that hybrid with spin–orbit coupling": {"electrons": 0.241, "holes": -0.001}}, "calculated_alignment": "between straddling and staggered, as one barrier is under 0.1 eV", "layers": [{"material": "β-Al₀.₇₅In₀.₂₅GaO₃", "is_an_ordered_model_of_an_alloy": true, "strains_along_the_cell_vectors_in_the_plane_percent": [0.33, -0.11], "principal_strains_in_the_plane_percent": [-0.4, 0.45], "strain_along_the_growth_percent": -0.47, "mean_bonds_A": {"In–O": 2.131, "Al–O": 1.947, "Ga–O in tetrahedra": 1.845}, "electronic_permittivity_r2scan": 3.49, "share_of_exact_exchange": 0.286, "orbitals_of_the_edges_r2scan": {"valence": {"O 2p": 0.982, "Ga 3d": 0.01}, "conduction": {"O 2s": 0.293, "O 2p": 0.073, "In 5s": 0.152, "Al 3s": 0.122, "Ga 4s": 0.344, "Ga 4p": 0.009}}, "gap_eV": {"r²SCAN": 3.34, "HSE06": 4.446, "dielectric-dependent hybrid": 5.54, "that hybrid with spin–orbit coupling": 5.541}, "structure_before_relaxing_A": {"symbols": ["O", "O", "O", "O", "O", "O", "O", "O", "O", "O", "O", "O", "In", "Al", "Al", "Al", "Ga", "Ga", "Ga", "Ga"], "cell": [[5.809, 0.0, 0.0], [-2.925066, 11.899769, 0.0], [0.0, 0.0, 3.036584]], "positions": [[0.156354, 1.963462, 0.0], [2.764431, 2.05866, 0.0], [0.04208, 5.902285, 0.0], [2.841854, 5.997484, 0.0], [0.119503, 9.841109, 0.0], [2.72758, 9.936307, 0.0], [4.304387, 0.047599, 1.518292], [1.582036, 3.891225, 1.518292], [4.190113, 3.986423, 1.518292], [-1.306179, 7.913346, 1.518292], [1.301898, 8.008545, 1.518292], [-1.420453, 11.85217, 1.518292], [2.990452, 4.045922, 0.0], [-0.106518, 7.853848, 0.0], [1.356015, 1.903963, 1.518292], [1.527919, 9.995806, 1.518292], [4.354899, 1.070979, 0.0], [-1.470965, 10.82879, 0.0], [-0.008432, 4.878905, 1.518292], [2.892366, 7.020864, 1.518292]]}, "structure_after_relaxing_A": {"symbols": ["O", "O", "O", "O", "O", "O", "O", "O", "O", "O", "O", "O", "In", "Al", "Al", "Al", "Ga", "Ga", "Ga", "Ga"], "cell": [[5.809, 0.0, 0.0], [-2.925066, 11.899769, 0.0], [0.0, 0.0, 3.022739]], "positions": [[0.15985, 1.788533, 0.0], [2.67447, 1.894332, 0.0], [0.103557, 6.046515, 0.0], [2.884004, 6.193272, 0.0], [0.131325, 9.831869, 0.0], [2.664184, 9.924604, 0.0], [4.281966, -0.064807, 1.511369], [1.447358, 3.770588, 1.511369], [4.373419, 3.959601, 1.511369], [-1.195848, 7.972576, 1.511369], [1.287106, 8.108012, 1.511369], [-1.465964, 11.813845, 1.511369], [2.966669, 4.07, 0.0], [-0.04586, 7.923644, 0.0], [1.293832, 1.773036, 1.511369], [1.485024, 10.006735, 1.511369], [4.314647, 0.98351, 0.0], [-1.50261, 10.774258, 0.0], [0.042886, 4.99252, 1.511369], [2.939327, 7.235049, 1.511369]]}}, {"material": "β-Al₀.₇₅Ga₁.₂₅O₃", "is_an_ordered_model_of_an_alloy": true, "strains_along_the_cell_vectors_in_the_plane_percent": [1.24, 1.39], "principal_strains_in_the_plane_percent": [1.22, 1.45], "strain_along_the_growth_percent": -1.25, "mean_bonds_A": {"Al–O": 1.943, "Ga–O": 1.996, "Ga–O in tetrahedra": 1.851}, "electronic_permittivity_r2scan": 3.47, "share_of_exact_exchange": 0.288, "orbitals_of_the_edges_r2scan": {"valence": {"O 2p": 0.985, "Ga 4p": 0.005}, "conduction": {"O 2s": 0.302, "O 2p": 0.054, "Al 3s": 0.13, "Ga 4s": 0.495, "Ga 4p": 0.018}}, "gap_eV": {"r²SCAN": 3.505, "HSE06": 4.651, "dielectric-dependent hybrid": 5.781, "that hybrid with spin–orbit coupling": 5.781}, "structure_before_relaxing_A": {"symbols": ["O", "O", "O", "O", "O", "O", "O", "O", "O", "O", "O", "O", "Al", "Al", "Al", "Ga", "Ga", "Ga", "Ga", "Ga"], "cell": [[5.809, 0.0, 0.0], [-2.925066, 11.899769, 0.0], [0.0, 0.0, 2.967325]], "positions": [[0.156354, 1.963462, 0.0], [2.764431, 2.05866, 0.0], [0.04208, 5.902285, 0.0], [2.841854, 5.997484, 0.0], [0.119503, 9.841109, 0.0], [2.72758, 9.936307, 0.0], [4.304387, 0.047599, 1.483662], [1.582036, 3.891225, 1.483662], [4.190113, 3.986423, 1.483662], [-1.306179, 7.913346, 1.483662], [1.301898, 8.008545, 1.483662], [-1.420453, 11.85217, 1.483662], [2.990452, 4.045922, 0.0], [-0.106518, 7.853848, 0.0], [1.356015, 1.903963, 1.483662], [1.527919, 9.995806, 1.483662], [4.354899, 1.070979, 0.0], [-1.470965, 10.82879, 0.0], [-0.008432, 4.878905, 1.483662], [2.892366, 7.020864, 1.483662]]}, "structure_after_relaxing_A": {"symbols": ["O", "O", "O", "O", "O", "O", "O", "O", "O", "O", "O", "O", "Al", "Al", "Al", "Ga", "Ga", "Ga", "Ga", "Ga"], "cell": [[5.809, 0.0, 0.0], [-2.925066, 11.899769, 0.0], [0.0, 0.0, 2.95376]], "positions": [[0.21836, 1.962715, 0.0], [2.754704, 2.111545, -0.0], [0.033759, 5.935364, -0.0], [2.833933, 5.91884, 0.0], [0.085036, 9.783703, 0.0], [2.744145, 9.946777, -0.0], [4.305986, 0.058262, 1.47688], [1.589529, 3.864084, 1.47688], [4.138182, 4.002829, 1.47688], [-1.268801, 7.844284, 1.47688], [1.271935, 7.977441, 1.47688], [-1.406892, 11.941722, 1.47688], [2.953981, 4.054633, -0.0], [-0.094406, 7.811038, 0.0], [1.396392, 1.922382, 1.47688], [1.501408, 10.006443, 1.47688], [4.375224, 1.144055, -0.0], [-1.46109, 10.853336, -0.0], [-0.026263, 4.848927, 1.47688], [2.89422, 7.009311, 1.47688]]}}], "superlattice": {"thicknesses_A": {"β-Al₀.₇₅Ga₁.₂₅O₃": 10.3, "β-Al₀.₇₅In₀.₂₅GaO₃": 10.6}, "atoms_held": [2, 5, 9, 12, 16, 19, 22, 25, 29, 32, 36, 39, 44, 47, 50, 53, 58, 61, 64, 67, 71, 74, 78, 81, 85, 88, 93, 96, 100, 103, 107, 110, 113, 116, 121, 124, 127, 130, 135, 138], "structure_before_relaxing_A": {"symbols": ["O", "O", "O", "O", "O", "O", "O", "O", "O", "O", "O", "O", "O", "O", "O", "O", "O", "O", "O", "O", "O", "O", "O", "O", "O", "O", "O", "O", "O", "O", "O", "O", "O", "O", "O", "O", "O", "O", "O", "O", "O", "O", "Al", "Al", "Al", "Al", "Al", "Al", "Al", "Al", "Al", "Al", "Ga", "Ga", "Ga", "Ga", "Ga", "Ga", "Ga", "Ga", "Ga", "Ga", "Ga", "Ga", "Ga", "Ga", "Ga", "Ga", "Ga", "Ga", "O", "O", "O", "O", "O", "O", "O", "O", "O", "O", "O", "O", "O", "O", "O", "O", "O", "O", "O", "O", "O", "O", "O", "O", "O", "O", "O", "O", "O", "O", "O", "O", "O", "O", "O", "O", "O", "O", "O", "O", "O", "O", "In", "In", "In", "Al", "Al", "Al", "Al", "Al", "Al", "Al", "Al", "Al", "Al", "Al", "Ga", "Ga", "Ga", "Ga", "Ga", "Ga", "Ga", "Ga", "Ga", "Ga", "Ga", "Ga", "Ga", "Ga"], "cell": [[5.809, 0.0, 0.0], [-2.925066, 11.899769, 0.0], [0.0, 0.0, 20.917746]], "positions": [[0.21836, 1.962715, 0.0], [0.21836, 1.962715, 2.95376], [0.21836, 1.962715, 5.90752], [0.21836, 1.962715, 8.86128], [2.754704, 2.111545, 2.95376], [2.754704, 2.111545, 5.90752], [2.754704, 2.111545, 8.86128], [0.033759, 5.935364, 0.0], [0.033759, 5.935364, 2.95376], [0.033759, 5.935364, 5.90752], [0.033759, 5.935364, 8.86128], [2.833933, 5.91884, 2.95376], [2.833933, 5.91884, 5.90752], [2.833933, 5.91884, 8.86128], [0.085036, 9.783703, 0.0], [0.085036, 9.783703, 2.95376], [0.085036, 9.783703, 5.90752], [0.085036, 9.783703, 8.86128], [2.744145, 9.946777, 2.95376], [2.744145, 9.946777, 5.90752], [2.744145, 9.946777, 8.86128], [4.305986, 0.058262, 1.47688], [4.305986, 0.058262, 4.43064], [4.305986, 0.058262, 7.3844], [1.589529, 3.864084, 1.47688], [1.589529, 3.864084, 4.43064], [1.589529, 3.864084, 7.3844], [1.589529, 3.864084, 10.33816], [4.138182, 4.002829, 1.47688], [4.138182, 4.002829, 4.43064], [4.138182, 4.002829, 7.3844], [-1.268801, 7.844284, 1.47688], [-1.268801, 7.844284, 4.43064], [-1.268801, 7.844284, 7.3844], [-1.268801, 7.844284, 10.33816], [1.271935, 7.977441, 1.47688], [1.271935, 7.977441, 4.43064], [1.271935, 7.977441, 7.3844], [1.518174, 0.041953, 1.47688], [1.518174, 0.041953, 4.43064], [1.518174, 0.041953, 7.3844], [1.518174, 0.041953, 10.33816], [2.953981, 4.054633, 0.0], [2.953981, 4.054633, 2.95376], [2.953981, 4.054633, 5.90752], [2.953981, 4.054633, 8.86128], [-0.094406, 7.811038, 2.95376], [-0.094406, 7.811038, 5.90752], [-0.094406, 7.811038, 8.86128], [1.396392, 1.922382, 1.47688], [1.396392, 1.922382, 4.43064], [1.396392, 1.922382, 7.3844], [1.501408, 10.006443, 1.47688], [1.501408, 10.006443, 4.43064], [1.501408, 10.006443, 7.3844], [1.501408, 10.006443, 10.33816], [4.375224, 1.144055, 0.0], [4.375224, 1.144055, 2.95376], [4.375224, 1.144055, 5.90752], [4.375224, 1.144055, 8.86128], [-1.46109, 10.853336, 2.95376], [-1.46109, 10.853336, 5.90752], [-1.46109, 10.853336, 8.86128], [-0.026263, 4.848927, 1.47688], [-0.026263, 4.848927, 4.43064], [-0.026263, 4.848927, 7.3844], [2.89422, 7.009311, 1.47688], [2.89422, 7.009311, 4.43064], [2.89422, 7.009311, 7.3844], [2.89422, 7.009311, 10.33816], [0.15985, 1.788533, 11.84953], [0.15985, 1.788533, 14.872269], [0.15985, 1.788533, 17.895008], [2.67447, 1.894332, 11.84953], [2.67447, 1.894332, 14.872269], [2.67447, 1.894332, 17.895008], [2.67447, 1.894332, 0.0], [0.103557, 6.046515, 11.84953], [0.103557, 6.046515, 14.872269], [0.103557, 6.046515, 17.895008], [2.884004, 6.193272, 11.84953], [2.884004, 6.193272, 14.872269], [2.884004, 6.193272, 17.895008], [2.884004, 6.193272, 0.0], [0.131325, 9.831869, 11.84953], [0.131325, 9.831869, 14.872269], [0.131325, 9.831869, 17.895008], [2.664184, 9.924604, 11.84953], [2.664184, 9.924604, 14.872269], [2.664184, 9.924604, 17.895008], [2.664184, 9.924604, 0.0], [1.3569, 11.834962, 10.33816], [1.3569, 11.834962, 13.360899], [1.3569, 11.834962, 16.383638], [1.3569, 11.834962, 19.406377], [1.447358, 3.770588, 13.360899], [1.447358, 3.770588, 16.383638], [1.447358, 3.770588, 19.406377], [4.373419, 3.959601, 10.33816], [4.373419, 3.959601, 13.360899], [4.373419, 3.959601, 16.383638], [4.373419, 3.959601, 19.406377], [-1.195848, 7.972576, 13.360899], [-1.195848, 7.972576, 16.383638], [-1.195848, 7.972576, 19.406377], [1.287106, 8.108012, 10.33816], [1.287106, 8.108012, 13.360899], [1.287106, 8.108012, 16.383638], [1.287106, 8.108012, 19.406377], [-1.465964, 11.813845, 13.360899], [-1.465964, 11.813845, 16.383638], [-1.465964, 11.813845, 19.406377], [2.966669, 4.07, 11.84953], [2.966669, 4.07, 14.872269], [2.966669, 4.07, 17.895008], [-0.04586, 7.923644, 11.84953], [-0.04586, 7.923644, 14.872269], [-0.04586, 7.923644, 17.895008], [-0.04586, 7.923644, 0.0], [1.293832, 1.773036, 10.33816], [1.293832, 1.773036, 13.360899], [1.293832, 1.773036, 16.383638], [1.293832, 1.773036, 19.406377], [1.485024, 10.006735, 13.360899], [1.485024, 10.006735, 16.383638], [1.485024, 10.006735, 19.406377], [4.314647, 0.98351, 11.84953], [4.314647, 0.98351, 14.872269], [4.314647, 0.98351, 17.895008], [-1.50261, 10.774258, 11.84953], [-1.50261, 10.774258, 14.872269], [-1.50261, 10.774258, 17.895008], [-1.50261, 10.774258, 0.0], [0.042886, 4.99252, 10.33816], [0.042886, 4.99252, 13.360899], [0.042886, 4.99252, 16.383638], [0.042886, 4.99252, 19.406377], [2.939327, 7.235049, 13.360899], [2.939327, 7.235049, 16.383638], [2.939327, 7.235049, 19.406377]]}, "structure_after_relaxing_A": {"symbols": ["O", "O", "O", "O", "O", "O", "O", "O", "O", "O", "O", "O", "O", "O", "O", "O", "O", "O", "O", "O", "O", "O", "O", "O", "O", "O", "O", "O", "O", "O", "O", "O", "O", "O", "O", "O", "O", "O", "O", "O", "O", "O", "Al", "Al", "Al", "Al", "Al", "Al", "Al", "Al", "Al", "Al", "Ga", "Ga", "Ga", "Ga", "Ga", "Ga", "Ga", "Ga", "Ga", "Ga", "Ga", "Ga", "Ga", "Ga", "Ga", "Ga", "Ga", "Ga", "O", "O", "O", "O", "O", "O", "O", "O", "O", "O", "O", "O", "O", "O", "O", "O", "O", "O", "O", "O", "O", "O", "O", "O", "O", "O", "O", "O", "O", "O", "O", "O", "O", "O", "O", "O", "O", "O", "O", "O", "O", "O", "In", "In", "In", "Al", "Al", "Al", "Al", "Al", "Al", "Al", "Al", "Al", "Al", "Al", "Ga", "Ga", "Ga", "Ga", "Ga", "Ga", "Ga", "Ga", "Ga", "Ga", "Ga", "Ga", "Ga", "Ga"], "cell": [[5.809, 0.0, 0.0], [-2.925066, 11.899769, 0.0], [0.0, 0.0, 20.917746]], "positions": [[0.207127, 1.874324, -0.022438], [0.221256, 1.945187, 2.940259], [0.21836, 1.962715, 5.90752], [0.21858, 1.891668, 8.861345], [2.753888, 2.105595, 2.943384], [2.754704, 2.111545, 5.90752], [2.748759, 2.08455, 8.854538], [0.058895, 5.99352, 0.001333], [0.032476, 5.942412, 2.950884], [0.033759, 5.935364, 5.90752], [0.056278, 5.98904, 8.842828], [2.826731, 5.926013, 2.943337], [2.833933, 5.91884, 5.90752], [2.83974, 5.942791, 8.893007], [0.103384, 9.797325, -0.062564], [0.086328, 9.779406, 2.946409], [0.085036, 9.783703, 5.90752], [0.091375, 9.789161, 8.858349], [2.740672, 9.94757, 2.938492], [2.744145, 9.946777, 5.90752], [2.740171, 9.921562, 8.883274], [4.298621, 0.03986, 1.463885], [4.305986, 0.058262, 4.43064], [4.306895, 0.050473, 7.381544], [1.579704, 3.858952, 1.466069], [1.589529, 3.864084, 4.43064], [1.586659, 3.864777, 7.379242], [1.527508, 3.818505, 10.22347], [4.132692, 4.026402, 1.502155], [4.138182, 4.002829, 4.43064], [4.139359, 4.014872, 7.350823], [-1.272202, 7.866059, 1.45952], [-1.268801, 7.844284, 4.43064], [-1.273157, 7.855041, 7.383638], [-1.238381, 7.907469, 10.35295], [1.277791, 7.993399, 1.4594], [1.271935, 7.977441, 4.43064], [1.275504, 7.98461, 7.380228], [1.513466, 0.003997, 1.451191], [1.518174, 0.041953, 4.43064], [1.519775, 0.023634, 7.391074], [1.486104, -0.028116, 10.369314], [2.948843, 4.043503, 0.047666], [2.951598, 4.053061, 2.964075], [2.953981, 4.054633, 5.90752], [2.949369, 4.044668, 8.797467], [-0.095981, 7.822256, 2.948968], [-0.094406, 7.811038, 5.90752], [-0.08556, 7.851114, 8.854663], [1.387335, 1.888182, 1.452591], [1.396392, 1.922382, 4.43064], [1.392726, 1.898515, 7.391251], [1.513033, 10.005099, 1.440889], [1.501408, 10.006443, 4.43064], [1.504308, 10.008854, 7.389787], [1.508963, 10.008305, 10.382265], [4.351676, 1.086603, -0.044601], [4.373698, 1.13078, 2.939616], [4.375224, 1.144055, 5.90752], [4.360753, 1.120279, 8.873008], [-1.4591, 10.847595, 2.950008], [-1.46109, 10.853336, 5.90752], [-1.466897, 10.829126, 8.866544], [-0.029089, 4.870233, 1.462929], [-0.026263, 4.848927, 4.43064], [-0.027506, 4.862954, 7.389922], [2.896345, 7.009594, 1.458212], [2.89422, 7.009311, 4.43064], [2.893668, 7.010533, 7.387816], [2.915295, 7.110102, 10.329102], [0.174713, 1.860028, 11.852275], [0.15985, 1.788533, 14.872269], [0.160957, 1.838628, 17.903396], [2.687427, 1.922837, 11.857974], [2.67447, 1.894332, 14.872269], [2.68488, 1.912142, 17.89153], [2.748837, 2.076933, -0.01569], [0.059347, 5.979125, 11.830899], [0.103557, 6.046515, 14.872269], [0.064552, 5.990475, 17.927602], [2.859722, 6.166474, 11.890874], [2.884004, 6.193272, 14.872269], [2.859845, 6.165683, 17.864409], [2.835006, 5.94842, -0.052458], [0.111, 9.809866, 11.891576], [0.131325, 9.831869, 14.872269], [0.122323, 9.8186, 17.910522], [2.700489, 9.926633, 11.929819], [2.664184, 9.924604, 14.872269], [2.659841, 9.947912, 17.883447], [2.702567, 9.940886, -0.099236], [1.368039, 11.922288, 10.346496], [1.358441, 11.842183, 13.358391], [1.3569, 11.834962, 16.383638], [1.359073, 11.86131, 19.409914], [1.464702, 3.774922, 13.348859], [1.447358, 3.770588, 16.383638], [1.521836, 3.812922, 19.526291], [4.250883, 3.979, 10.133054], [4.369542, 3.939077, 13.34018], [4.373419, 3.959601, 16.383638], [4.242695, 3.988135, 19.616946], [-1.194093, 7.950563, 13.366477], [-1.195848, 7.972576, 16.383638], [-1.235064, 7.902313, 19.403999], [1.270805, 8.018238, 10.352837], [1.278968, 8.096029, 13.366633], [1.287106, 8.108012, 16.383638], [1.28587, 8.064151, 19.400187], [-1.459682, 11.841544, 13.37529], [-1.465964, 11.813845, 16.383638], [-1.437391, 11.873446, 19.38963], [2.990828, 4.079537, 11.794914], [2.966669, 4.07, 14.872269], [2.988586, 4.069016, 17.944395], [-0.067633, 7.874632, 11.848344], [-0.04586, 7.923644, 14.872269], [-0.06192, 7.88684, 17.911693], [-0.081874, 7.858086, -0.015756], [1.348155, 1.845096, 10.359229], [1.308072, 1.802976, 13.373361], [1.293832, 1.773036, 16.383638], [1.339453, 1.839828, 19.399695], [1.477995, 10.001389, 13.380714], [1.485024, 10.006735, 16.383638], [1.479591, 9.997503, 19.377396], [4.339524, 1.028087, 11.87636], [4.314647, 0.98351, 14.872269], [4.32855, 0.990465, 17.890158], [-1.484515, 10.804175, 11.869098], [-1.50261, 10.774258, 14.872269], [-1.500769, 10.785953, 17.903448], [-1.481847, 10.81504, -0.033436], [0.008876, 4.911054, 10.315449], [0.044218, 4.973443, 13.369753], [0.042886, 4.99252, 16.383638], [0.006211, 4.914638, 19.444241], [2.934229, 7.237565, 13.370025], [2.939327, 7.235049, 16.383638], [2.910402, 7.11718, 19.426765]]}}, "run_times": ["r²SCAN relaxation of a strained layer in the DFT code, 2 runs (20 atoms): 41 to 59 s each on 16 vCPUs (AMD EPYC).", "r²SCAN bands and permittivity of a strained layer in the DFT code, 2 runs (20 atoms): 255 to 622 s each on 16 vCPUs (AMD EPYC, Intel Xeon).", "r²SCAN, HSE06, dielectric-dependent hybrid and spin–orbit levels of a strained layer in the DFT code, 2 runs (20 atoms): 78 to 111 s each on 16 vCPUs (AMD EPYC, Intel Xeon).", "r²SCAN relaxation of the superlattice (140 atoms): 97 s on 16 vCPUs (AMD EPYC)."]}